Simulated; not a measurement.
{"formula": "Ti2Mn5AlB2", "space_group": "P4/mbm", "property": "magnetocrystalline anisotropy and orbital moments", "method": {"name": "r²SCAN with spin–orbit coupling, in the projected form, by second variation, summed by tetrahedra, without the spins' canting", "program": "dft", "known_error": "On 20 ferromagnetic metals in our tests, given their measured structures and orders, it had the measured easy direction for 16 and the anisotropy constant within a factor of two for 10, but another order can reverse its sign. r²SCAN has no unique form for spins that can tilt. On 60 random magnets with small cells, in the DFT code but with smearing, older PAW data and coarser k-meshes, the spin–orbit part in its multicollinear form, which we trust less, differed from the projected form's by a median of 21%, and had the other sign for 6."}, "notes": ["The anisotropy field is 2K/M, the magnetic hardness is √(K/μ₀M²), and the bound on the energy product is for a coercivity as large as that field.", "The anisotropy is for 0 K, and includes the dipolar energy. We haven't tested the orbital moments against measurements.", "An element's sites are numbered as they come in the structure.", "The remaining notes are on the crystal's structure and ground state.", "r²SCAN can give a metal moments that are too large, or that the real one lacks, and can choose the wrong order."], "caution": "The crystal's structure or ground state is in some doubt; see the notes after the results.", "structure": {"cell": {"a": 8.679, "c": 3.084}, "sites": [["Ti", "4g", 0.1712, 0.6712, 0], ["Mn", "2c", 0, 0.5, 0.5], ["Mn", "8j", 0.0687, 0.2203, 0.5], ["Al", "2a", 0, 0, 0], ["B", "4g", 0.3798, 0.8798, 0]], "relaxed_in": "r²SCAN", "starting_structure": "a calculated one from the Alexandria database"}, "values": {"anisotropy_constant_MJ_per_m3": 0.49, "anisotropy_energy_meV_per_magnetic_atom": 0.071, "easy_axis": "c", "direction_is_clear_of_the_k_point_error": true, "anisotropy_field_T": 1.4, "magnetic_hardness_parameter": 0.89, "bound_on_the_energy_product_kJ_per_m3": 155, "spin_magnetisation_T": 0.88, "orbital_moments_μB": {"spins along c": {"Ti": -0.01, "Mn1": 0.016, "Mn2": 0.018}, "spins along a": {"Ti": -0.011, "Mn1": 0.013, "Mn2": 0.016}}}, "ground_state": {"method": "r²SCAN", "program": "dft", "energy_above_hull_meV_per_atom": 74, "magnetic_order": "ferrimagnetic", "kind_of_order_is_decided_in_this_method": false}, "notes_on_the_results": {"notes": ["Spin–orbit coupling is added to the collinear state by second variation. In r²SCAN the spin moments within atomic spheres are Ti −0.70, Mn1 1.01, Mn2 2.35, Al −0.05, B −0.16 μB. The magnetic atoms are taken to be those of Mn1 and Mn2.", "The easy axis is c. Spins at right angles to it, along a, cost 0.071 meV per magnetic atom more, so K = 0.49 MJ/m³, to within about 0.01 from the k-points and how they are summed.", "In meV per magnetic atom, the energy along a less that along c is made of +0.077 from spin–orbit coupling in second variation with smearing, −0.001 from removing the smearing and −0.006 from the dipolar fields between the atoms (without a sample's shape). Half the change in each element's spin–orbit energy is Ti +0.006, Mn +0.070, Al +0.001, B +0.000. That splits what two elements cause together equally between them, and would add up to the first part if second order were exact.", "Orbital moments are means over a site's atoms, projected on orthogonalised (Löwdin) atomic orbitals, in second variation, and positive where parallel to the atom's spin.", "The dipolar part is summed over the spin density of the run without spin–orbit coupling. It leaves out each atom's field on itself, taking an atom to be all the points that lie nearest to it. With touching spheres as the atoms, it would be −0.004 meV per magnetic atom, in place of −0.006.", "In its projected form, r²SCAN sees the spin density only along the direction that is being tested, so a tilt of the spins away from that direction has no exchange field. Symmetry lets the spins cant when they lie along some of these directions. The projected form leaves out the energy of that canting, which can exceed the whole anisotropy, and reverse its sign.", "The finest k-mesh has 1,296 points. The directions' energies are summed on it by tetrahedra, which have no smearing but converge more slowly with the k-mesh. The density, the spin and orbital moments and the elements' shares have a Gaussian smearing of 0.1 eV. The PAW data and the cutoff, of 528 eV, are the defaults of the DFT code.", "The remaining notes are on the crystal's structure and ground state.", "The magnetic order is undecided, since the lowest states are too close to rank with confidence."]}, "run_times": {"this_property": ["r²SCAN single point (20 atoms, 162 k-points, spin-polarised): 2.6 min on 4 vCPUs (Intel Xeon).", "NumPy and SciPy, dipolar sum over the spin density: 43 s on 4 vCPUs (Intel Xeon).", "r²SCAN single point with force-theorem magnetic anisotropy, continued from the converged state (20 atoms, 162 k-points, 1,296-point k-mesh for the non-self-consistent bands, spin-polarised): 26 min on 4 vCPUs (Intel Xeon).", "Together these used 2.0 vCPU-hours."]}}